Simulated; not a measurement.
{"formula": "Ca2Mg3H10", "space_group": "C2/m", "property": "refractive index and optical absorption", "method": {"name": "r²SCAN by independent particles, moved to HSE06's gap, without excitons, local fields, phonons or spin–orbit coupling", "program": "dft", "known_error": "In our tests on 54 crystals with direct gaps over 1.2 eV, it missed the refractive index measured below the gap by 3% on average, while Abbe numbers were about a quarter too high, and absorption near the edge was often only half the measured."}, "notes": ["The onsets share the error of HSE06's gap. In our tests on 150 semiconductors to which it gave 1 to 4 eV, HSE06 missed the measured gap by 0.3 eV on average, and was up to about 1 eV too narrow in ionic ones.", "Coordinates of k are in the reciprocal axes of the conventional cell.", "The remaining notes are on the crystal's structure and ground state.", "The gap in r²SCAN is typically 20 to 30% too narrow, by our tests."], "values": {"refractive_index_at_long_wavelengths": 1.99, "electronic_permittivity": 3.94, "refractive_index_at_589_nm": 2.06, "refractive_index_at_589_nm_by_polarisation": {"at 51° from c": 2.05, "at 30° from a": 2.06, "along b": 2.07}, "birefringence_at_long_wavelengths": 0.02, "birefringence_at_589_nm": 0.024, "abbe_number": 18, "onset_of_direct_absorption_at_1_per_μm_eV": 3.98, "onset_above_band_gap_eV": 0.48, "onset_of_direct_absorption_at_10_per_μm_eV": 4.54, "direct_absorption_at_589_nm_per_μm": 0, "efficiency_of_an_ideal_solar_cell_0.5_μm_thick_by_direct_absorption_percent": 0.1}, "structure": {"cell": {"a": 17.043, "b": 5.564, "c": 7.071, "beta": 110.32}, "sites": [["Ca", "4i", 0.1175, 0, 0.7188], ["Ca", "4i", 0.2232, 0, 0.3246], ["Mg", "4g", 0, 0.2406, 0], ["Mg", "4i", 0.3234, 0, 0.9722], ["Mg", "4i", 0.4233, 0, 0.549], ["H", "4e", 0.25, 0.25, 0], ["H", "4h", 0, 0.2603, 0.5], ["H", "4i", 0.0075, 0, 0.1937], ["H", "4i", 0.2567, 0, 0.6988], ["H", "4i", 0.3627, 0, 0.2571], ["H", "4i", 0.4816, 0, 0.8213], ["H", "8j", 0.117, 0.2206, 0.0413], ["H", "8j", 0.1559, 0.2486, 0.4807]], "relaxed_in": "r²SCAN", "starting_structure": "a calculated one from the Alexandria database"}, "ground_state": {"method": "r²SCAN", "program": "dft", "energy_above_hull_meV_per_atom": 41, "magnetic_order": "none"}, "notes_on_the_results": {"notes": ["Every transition is moved up by 0.47 eV, which makes the least direct gap 3.69 eV, as in HSE06. The band gap in HSE06 is 3.50 eV, and without phonons nothing is absorbed between the two.", "The transition across r²SCAN's least direct gap, at a point near k = (1, 0.38, 0), is weak: its Kane energy 2|p|²/m is 0.02 eV, as a mean over polarisations. The first transition at that point whose mean Kane energy is 1 eV or more lies 0.80 eV higher.", "Some polarisation reaches 1 per μm at 3.89 eV, and at 4.09 eV all of them do, a spread of 0.20 eV. The first polarisation lies at 47° from c and the last along b, 90° apart.", "Up to 11 eV, the mean ε₂, smoothed by 0.1 eV, has a peak of 6.8 at 6.6 eV."]}, "run_times": {"this_property": ["HSE06 single point with band energies (30 atoms, 30 k-points, bands at 7 k-points): 19 s on 16 vCPUs (Intel Xeon).", "r²SCAN single point with independent-particle optics (30 atoms, 60 k-points, 155 bands, k·p interpolation between the k-points): 19 s on 16 vCPUs (Intel Xeon).", "r²SCAN single point with independent-particle optics (30 atoms, 60 k-points, 1 k-point for the optics, 63 empty bands): 13 s on 16 vCPUs (Intel Xeon).", "Together these used 14 vCPU-minutes."]}}